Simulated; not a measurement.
{"formula": "La2Mg3", "space_group": "P4/mmm", "property": "plasma frequency and Fermi velocity", "method": {"name": "r²SCAN", "program": "The DFT code and BoltzTraP2 26.3.1", "known_error": "In our tests on 28 metals, its plasma frequencies missed the measured ones by 13% in the median and were mostly too high, most of all in the magnets Fe and FeSn, at 1.7 and 2.6 times the measured."}, "notes": ["BoltzTraP2 interpolated the bands from 1197 irreducible k-points. The sums over the Fermi surface are at 300 K, without spin–orbit coupling. The plasma frequency is Drude's, unscreened. All electrons are taken to have one mean free path λ, which isn't calculated. Correlations that make electrons heavier are left out.", "These are the figures of the magnetic order that is given, and can change much with that order."], "caution": "The crystal's structure or ground state is in some doubt; see the notes after the results.", "values": {"plasma_frequency_eV": 2.69, "rms_fermi_velocity_1e5_m_per_s": 3.48, "resistivity_times_mean_free_path_1e-16_ohm_m2": 26.5, "lowest_plasma_frequency_eV": 2.23, "highest_plasma_frequency_eV": 2.89, "resistivity_times_mean_free_path_along_best_axis_1e-16_ohm_m2": 23.7, "resistivity_times_mean_free_path_along_worst_axis_1e-16_ohm_m2": 34.7, "spin_polarisation_of_current_percent": 3}, "structure": {"cell": {"a": 3.91, "c": 19.6}, "sites": [["La", "2g", 0, 0, 0.1917], ["La", "2g", 0, 0, 0.3955], ["Mg", "1a", 0, 0, 0], ["Mg", "1d", 0.5, 0.5, 0.5], ["Mg", "2h", 0.5, 0.5, 0.0831], ["Mg", "2h", 0.5, 0.5, 0.2934]], "relaxed_in": "r²SCAN", "starting_structure": "a calculated one from the Alexandria database"}, "ground_state": {"method": "r²SCAN", "program": "dft", "energy_above_hull_meV_per_atom": 53, "magnetic_order": "ferrimagnetic", "kind_of_order_is_decided_in_this_method": false}, "notes_on_the_results": {"notes": ["The plasma frequency is 2.89 eV in the ab plane and 2.23 along c, with a root mean square of 2.69.", "The resistivity times λ is 23.7 × 10⁻¹⁶ Ω m² in the ab plane and 34.7 along c, with a harmonic mean of 26.5.", "The mean plasma frequency is 1.87 eV for the spin of the positive moments and 1.93 eV for the spin of the negative moments, which add in squares. In these sums the two spins have 0.31 and 0.38 states per eV and atom, with root-mean-square velocities of 3.60 and 3.38 × 10⁵ m/s. With one relaxation time, the current's spin polarisation is 3%, in favour of the spin of the negative moments.", "The remaining notes are on the crystal's structure and ground state.", "The magnetic order is undecided, since the lowest states are too close to rank with confidence. DFT often gives a metal weak moments that the real one lacks, so this one's may not be real."]}, "run_times": {"this_property": ["r²SCAN single point with band energies, 10 runs (10 atoms, 324 k-points, spin-polarised): from 22 s (bands at 44 k-points) to 57 s (bands at 598 k-points) on 16 vCPUs, summing to 6.9 min.", "BoltzTraP2, band interpolation and Boltzmann transport, 5 runs (10 atoms): from 5 s (19 bands, 84 irreducible k-points) to 15 s (19 bands, 1,197 irreducible k-points) on 4 vCPUs (AMD EPYC), summing to 39 s.", "Together these used 1.9 vCPU-hours."]}}